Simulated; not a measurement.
{"formula": "SrCaGa2Sn2", "space_group": "P6_3/mmc", "property": "Mössbauer parameters", "of": {"nucleus": "119Sn"}, "method": {"name": "r²SCAN", "program": "dft", "known_error": "In our tests its isomer shifts missed 27 measured ones by 0.12 mm/s on average, and its splittings were typically a quarter off, and too large for tin(II)."}, "notes": ["The parameters are for atoms at rest. Velocities are for the γ ray of 23.87 keV. The splitting has the sign of eQVzz, for the excited level's tabulated quadrupole moment Q of −132 mb (Stone, IAEA, INDC(NDS)-0833, 2021).", "The isomer shift is against CaSnO₃ or SnO₂, from the density at the nucleus by a straight line that is fitted to the measured shifts of 27 sites. How well it ranks similar crystals hasn't been tested.", "Spin–orbit coupling is left out, which can move the gradients at and beside Sn. In our tests it moved some heavy elements' by next to nothing, and Bi's in Bi₂Se₃ by over half."], "values": {"sites": {"Sn": {"isomer_shift_mm_per_s": 1.92, "quadrupole_splitting_mm_per_s": 0.81, "Vzz_1e21_V_per_m2": -9.79, "asymmetry": 0, "Vzz_axis": "along c"}}}, "structure": {"cell": {"a": 4.511, "c": 18.323}, "sites": [["Sr", "2a", 0, 0, 0], ["Ca", "2b", 0, 0, 0.25], ["Ga", "4f", "1/3", "2/3", 0.1703], ["Sn", "4f", "1/3", "2/3", 0.6207]], "relaxed_in": "r²SCAN", "starting_structure": "a calculated one from the Open Quantum Materials Database"}, "ground_state": {"method": "r²SCAN", "program": "dft", "energy_above_hull_meV_per_atom": 0, "magnetic_order": "none"}, "notes_on_the_results": {"notes": ["By Löwdin's projections, Sn's valence shell holds 1.26 s and 2.89 p electrons, of which the p orbital along the axis of Vzz holds 1.10 electrons, and the two across it 0.89 each on average. These counts move charge from anions to cations, so they compare only between sites with like neighbours, and to about 0.03 electron. In our tests such counts followed large changes of a gradient, but not always those of about 10%. In a few test crystals an s electron was worth about +3.6 mm/s of shift, and a p electron −0.4."]}, "run_times": {"this_property": ["r²SCAN single point with electric field gradients (12 atoms, 784 k-points): 12 s on 16 vCPUs (AMD EPYC).", "r²SCAN single point with electric field gradients (12 atoms, 363 k-points): 19 s on 4 vCPUs (AMD EPYC).", "r²SCAN single point (12 atoms, 363 k-points): 29 s on 4 vCPUs (AMD EPYC).", "Together these used 6.4 vCPU-minutes."]}}